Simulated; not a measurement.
{"material": "TaB₂ on AlGaN₂(000-1)", "family": "contacts to nitride semiconductors", "design": {"semiconductor": "AlGaN2", "face": "(000-1)", "contact": "TaB2"}, "name": "TaB₂ on AlGaN₂(000-1)", "semiconductor": "AlGaN2", "semiconductor_face": "(000-1)", "contact": "TaB2", "contact_structure": "AlB₂ type", "contact_space_group": "P6/mmm", "spin": "none, so any magnetic order is left out", "terminating_element": null, "segregated_element": null, "method": "Periodic cells of alternating semiconductor and contact, each with two interfaces and its own orientation of the contact, which takes the strain. The learned potential PET-MAD chose each cell's endings and arrangement. Our DFT code then relaxed all but the semiconductor's middle in r²SCAN (PAW, 480 eV). A barrier joins r²SCAN's Fermi level to the bulk's HSE06 band edges through the electrostatic potential in that middle, with spin–orbit coupling in the valence edge. It is the named face's, and the interface energy is the mean of that face's and the opposite one's. The interface energy is against the bulk semiconductor and the strained contact, whose strain energy is the learned potential's, at the chemical potentials given, which are in the middle of any range that is left free, and against the pure element for any added atoms. That with no reservoir has each cell at the potentials that favour it least, of those that the two crystals allow with the difference between the two mixed elements held as given. A relaxation has settled once its forces are under 0.12 eV/Å and the next step promises under 0.03 eV, or once they are under 0.35 eV/Å and two steps have gained under 0.03 eV.", "check_against_measurements": {"summary": "This method failed its comparison with measurements on such contacts. Against published electron barriers of 13 contacts on GaN and AlN, it was 1.16 eV off (root mean square), though studies of n-type and p-type layers differ by more than that among themselves. Within one study, the difference between two contacts was 1.00 eV off, which is worse than the 0.42 eV of predicting none. AlGaN₂, BN, most compounds and interface energies are unchecked. That comparison came before the search was made to favour stoichiometric faces, and a rerun of most of its cases was still worse than predicting none. The calculated gaps of GaN and AlN are 3.15 and 5.61 eV, against a measured 3.43 (Liu et al., MRS Proceedings) and 6.02 (Physical Review B 82, 075208, 2010). So these values are this method's, and aren't known to be a real contact's.", "properties": {}}, "notes": ["across this face the ordered alloy is a stack of pure planes, and each face is tried with only three of its four endings, so which parent compound's layer the contact meets, and a surplus of up to a plane, needn't be a preference", "on this polar face the barrier is rough, as the potential's slope in the semiconductor's middle is followed in a straight line to the face", "every interface is clean and at 0 K; the search lets the outer 3 to 4 Å of each crystal mix, which for a reactive metal can take up most or all of the contact, as that may be only 11 Å thick", "the search is short and can miss the lowest arrangement, and the barriers have no image lowering or band bending", "the k-mesh is shifted to leave out the zone's centre, so states at a band's very edge aren't sampled; a negative barrier means that the Fermi level lies in the band, and its size is rough", "VASP supplied the band edges' small steps from the k-mesh to the true extrema, and the spin–orbit shift", "the two mixed elements' chemical potentials differ as the energies of formation of AlN and GaN do, or as nearly as the contact allows", "in choosing the cells, any more or less N than a stoichiometric face has was priced at whichever end of the semiconductor's range of chemical potentials favours it least", "AlGaN₂ is an ordered crystal, which stands for the alloy with equal parts", "the search could add or remove outer atoms, so the element that meets the contact needn't be the one that usually ends this face"], "caution": "Some of these results are doubtful; see the notes after them.", "electron_barrier_eV": 1.83, "hole_barrier_eV": 2.36, "hse06_band_gap_eV": 4.18, "interface_energy_J_per_m2": -0.15, "interface_energy_with_no_reservoir_J_per_m2": 1.41, "values_are": "means over the cells", "cells_without_a_result": 0, "barrier_standard_error_eV": 0.27, "barrier_standard_error_is": "from the 0.27 eV by which such a contact's cells usually scatter", "chemical_potentials_against_the_elements_eV": {"Al": -2.6, "Ga": -0.65, "N": -0.65, "Ta": -1.02, "B": -0.51}, "cells": [{"contact_face": "(0001)", "contact_strains_percent": [1.8, 1.8], "area_angstrom2": 25.7, "formula": "Al12B24Ga12N27Ta15", "electron_barrier_eV": 1.83, "hole_barrier_eV": 2.36, "interface_energy_J_per_m2": -0.15, "rough_electron_barrier_at_the_opposite_face_eV": 2.45, "k_mesh": [6, 6, 1], "largest_force_eV_per_angstrom": 0.085, "relaxation_settled": true, "thickest_mixed_layer_angstrom": 0.0, "contact_atoms": 39, "contact_atoms_over_3.6_angstrom_from_the_semiconductors": 27, "structure_from_the_learned_potential": {"lattice_angstrom": [[4.718, 2.724, 0.0], [-4.718, 2.724, 0.0], [-0.0, -1.811, 36.67]], "species": ["Ta", "Ta", "Ta", "B", "B", "B", "B", "B", "B", "Ta", "Ta", "Ta", "N", "N", "N", "Ga", "Ga", "Ga", "N", "N", "N", "Al", "Al", "Al", "N", "N", "N", "Ga", "Ga", "Ga", "N", "N", "N", "Al", "Al", "Al", "N", "N", "N", "Ga", "Ga", "Ga", "N", "N", "N", "Al", "Al", "Al", "N", "N", "N", "Ga", "Ga", "Ga", "N", "N", "N", "Al", "Al", "Al", "N", "N", "N", "Ta", "Ta", "Ta", "B", "B", "B", "B", "B", "B", "Ta", "Ta", "Ta", "B", "B", "B", "B", "B", "B", "Ta", "Ta", "Ta", "B", "B", "B", "B", "B", "B"], "cartesian_positions_angstrom": [[4.718, 2.724, -14.303], [1.573, 2.724, -14.303], [-1.573, 2.724, -14.303], [3.145, 3.632, -12.676], [-3.146, 3.632, -12.676], [-0.0, 3.632, -12.676], [0.001, 1.814, -12.641], [-1.572, 4.538, -12.641], [1.573, 4.538, -12.641], [-1.571, 2.723, -11.019], [1.574, 2.723, -11.019], [0.001, 5.447, -11.019], [-3.144, 3.63, -9.866], [0.001, 3.63, -9.866], [3.146, 3.63, -9.866], [1.574, 0.907, -7.928], [-1.572, 0.907, -7.928], [0.001, 3.631, -7.928], [-1.572, 2.723, -7.28], [4.718, 2.723, -7.28], [1.573, 2.723, -7.28], [-1.572, 2.723, -5.379], [0.001, -0.0, -5.379], [1.574, 2.723, -5.379], [-3.145, 3.631, -4.813], [-1.573, 0.907, -4.813], [0.0, 3.631, -4.813], [-3.145, 3.632, -2.846], [-1.573, 0.908, -2.846], [0.0, 3.632, -2.846], [-1.573, 2.724, -2.178], [0.0, 0.0, -2.178], [1.573, 2.724, -2.178], [-1.573, 2.724, -0.286], [0.0, 0.0, -0.286], [1.573, 2.724, -0.286], [-3.145, 3.632, 0.286], [-1.573, 0.908, 0.286], [0.0, 3.632, 0.286], [-3.145, 3.632, 2.252], [-1.573, 0.908, 2.252], [0.0, 3.632, 2.252], [-1.573, 2.724, 2.919], [0.0, 0.0, 2.919], [1.573, 2.724, 2.919], [-1.572, 2.725, 4.803], [0.002, 0.0, 4.803], [1.574, 2.725, 4.803], [-3.145, 3.632, 5.394], [-1.572, 0.908, 5.394], [0.0, 3.631, 5.394], [-1.572, 0.909, 7.34], [0.0, 3.633, 7.34], [-3.145, 3.633, 7.34], [-1.573, 2.725, 8.028], [0.0, 0.001, 8.028], [1.573, 2.725, 8.028], [1.575, 2.726, 9.902], [-1.57, 2.726, 9.902], [0.003, 0.002, 9.902], [-1.571, 0.909, 10.482], [1.575, 0.909, 10.482], [0.002, 3.634, 10.482], [0.001, 3.637, 12.56], [-1.572, 0.913, 12.56], [1.574, 0.913, 12.56], [-3.146, 1.82, 14.141], [-0.0, 1.82, 14.141], [3.145, 1.82, 14.141], [1.573, 2.727, 14.144], [-1.572, 2.727, 14.144], [0.0, 0.003, 14.144], [1.573, 0.91, 15.801], [-1.572, 0.91, 15.801], [0.0, 3.634, 15.801], [0.0, 0.003, 17.44], [1.573, 2.727, 17.44], [-1.573, 2.727, 17.44], [-3.146, 1.82, 17.44], [3.145, 1.82, 17.44], [-0.001, 1.82, 17.44], [1.572, 0.911, 19.09], [-1.573, 0.911, 19.09], [-0.0, 3.635, 19.09], [-0.0, 0.004, 20.722], [1.573, 2.728, 20.722], [-1.573, 2.728, 20.722], [-3.146, 1.82, 20.728], [3.145, 1.82, 20.728], [-0.001, 1.82, 20.728]]}, "structure_relaxed_in_r2scan": {"lattice_angstrom": [[4.718, 2.724, 0.0], [-4.718, 2.724, 0.0], [0.001, -1.816, 36.565]], "species": ["Ta", "Ta", "Ta", "B", "B", "B", "B", "B", "B", "Ta", "Ta", "Ta", "N", "N", "N", "Ga", "Ga", "Ga", "N", "N", "N", "Al", "Al", "Al", "N", "N", "N", "Ga", "Ga", "Ga", "N", "N", "N", "Al", "Al", "Al", "N", "N", "N", "Ga", "Ga", "Ga", "N", "N", "N", "Al", "Al", "Al", "N", "N", "N", "Ga", "Ga", "Ga", "N", "N", "N", "Al", "Al", "Al", "N", "N", "N", "Ta", "Ta", "Ta", "B", "B", "B", "B", "B", "B", "Ta", "Ta", "Ta", "B", "B", "B", "B", "B", "B", "Ta", "Ta", "Ta", "B", "B", "B", "B", "B", "B"], "cartesian_positions_angstrom": [[4.718, 2.729, -14.279], [1.573, 2.729, -14.279], [-1.573, 2.729, -14.279], [3.145, 3.633, -12.656], [-3.146, 3.633, -12.656], [-0.0, 3.633, -12.656], [-0.0, 1.815, -12.621], [-1.573, 4.539, -12.621], [1.573, 4.539, -12.621], [-1.573, 2.719, -11.03], [1.573, 2.719, -11.03], [-0.0, 5.443, -11.03], [-3.146, 3.632, -9.872], [-0.0, 3.632, -9.872], [3.145, 3.632, -9.872], [1.573, 0.908, -7.937], [-1.573, 0.908, -7.937], [-0.0, 3.632, -7.937], [-1.573, 2.724, -7.272], [4.718, 2.724, -7.272], [1.573, 2.724, -7.272], [-1.573, 2.724, -5.383], [-0.0, -0.0, -5.383], [1.573, 2.724, -5.383], [-3.146, 3.632, -4.802], [-1.573, 0.908, -4.802], [-0.0, 3.632, -4.802], [-3.145, 3.632, -2.846], [-1.573, 0.908, -2.846], [0.0, 3.632, -2.846], [-1.573, 2.724, -2.178], [0.0, 0.0, -2.178], [1.573, 2.724, -2.178], [-1.573, 2.724, -0.286], [0.0, 0.0, -0.286], [1.573, 2.724, -0.286], [-3.145, 3.632, 0.286], [-1.573, 0.908, 0.286], [0.0, 3.632, 0.286], [-3.145, 3.632, 2.252], [-1.573, 0.908, 2.252], [0.0, 3.632, 2.252], [-1.573, 2.724, 2.919], [0.0, 0.0, 2.919], [1.573, 2.724, 2.919], [-1.572, 2.725, 4.812], [0.0, 0.001, 4.812], [1.573, 2.725, 4.812], [-3.145, 3.633, 5.389], [-1.573, 0.909, 5.389], [0.0, 3.633, 5.389], [-1.572, 0.91, 7.351], [0.0, 3.634, 7.351], [-3.145, 3.634, 7.351], [-1.572, 2.726, 8.015], [0.0, 0.002, 8.015], [1.573, 2.726, 8.015], [1.573, 2.727, 9.912], [-1.572, 2.727, 9.912], [0.0, 0.003, 9.912], [-1.572, 0.911, 10.458], [1.573, 0.911, 10.458], [0.0, 3.635, 10.458], [0.0, 3.632, 12.552], [-1.572, 0.908, 12.552], [1.573, 0.908, 12.552], [-3.145, 1.819, 14.113], [0.001, 1.819, 14.113], [3.146, 1.819, 14.113], [1.573, 2.726, 14.123], [-1.572, 2.726, 14.123], [0.001, 0.002, 14.123], [1.573, 0.911, 15.799], [-1.572, 0.911, 15.799], [0.001, 3.635, 15.799], [0.001, 0.002, 17.402], [1.573, 2.726, 17.402], [-1.572, 2.726, 17.402], [-3.145, 1.822, 17.399], [3.146, 1.822, 17.399], [0.001, 1.822, 17.399], [1.573, 0.916, 19.039], [-1.572, 0.916, 19.039], [0.001, 3.64, 19.039], [0.001, 0.001, 20.652], [1.573, 2.725, 20.652], [-1.572, 2.725, 20.652], [-3.145, 1.822, 20.68], [3.146, 1.822, 20.68], [0.001, 1.822, 20.68]]}}], "notes_on_the_results": {"notes": ["in cell 1 the two interfaces together hold much more N than the semiconductor's formula gives, as the search could add and remove atoms; a real contact with less N to draw on could have another barrier", "a negative interface energy may mean that the two crystals gain by reacting, or may come from where a free chemical potential was put in its range. The barrier is that of the arrangements found, and another search could give a different one", "the search could add or remove atoms at the chemical potentials given, as if from a reservoir, and the interface energy includes what that gained; had the two crystals been their only source, with pure elements left over or the alloy's proportions shifted, the same cells would give 1.41 J/m², or less if those elements reacted in turn"]}, "run_times": ["structure search with the learned potential PET-MAD, 3 runs (90 to 207 atoms): 398 to 1,373 s each on 16 vCPUs (AMD EPYC, Intel Xeon).", "r²SCAN relaxation in our DFT code (90 atoms): 116 s on 16 vCPUs (AMD EPYC).", "r²SCAN single point in our DFT code (90 atoms): 143 s on 16 vCPUs (AMD EPYC)."]}